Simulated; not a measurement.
{"title": "COF₂ breaking its C–F bond, on bare tetragonal SrTiO₃(001), TiO₂-ended", "sort": "an etchant's dissociation", "process": "chemical etching, by neutral molecules or atoms in a vacuum, with no ions, light or solvent", "equation": "the surface + COF₂(g) → COF (on 1 O and 1 Ti) + F (on 1 Ti)", "notation": "A star marks an atom that is bound to the rest of the solid, a dot a dangling bond, and (g) one molecule or atom in the gas.", "surface": "bare tetragonal SrTiO₃(001), TiO₂-ended.", "molecules": ["COF₂, carbonyl fluoride"], "series": [{"series": "A molecule breaks one of its bonds on a bare surface (the surface: bare tetragonal SrTiO₃(001), TiO₂-ended)", "what_changes": "the etchant", "here": "COF₂"}, {"series": "A molecule breaks one of its bonds on a bare surface (the etchant: COF₂)", "what_changes": "the surface and its site", "here": "bare tetragonal SrTiO₃(001), TiO₂-ended"}], "method": {"slab": "The slab was cut from the bulk crystal, with 5 planes, of which the lowest 2 are held. Its back is bare and relaxed. For this record DFT relaxed all but the 40 held atoms of the slab's 104 (Sr₁₆Ti₂₄O₆₄), in a periodic cell of 11.00 by 11.00 Å at 90° (1.21 nm²) that is 25 Å high.", "dft": "Plane-wave PAW DFT, with a cutoff of 570 eV (around which the plane waves fade out), a 2×2 mesh of k-points shifted from Γ by 0.5 and 0.5 of a step, Gaussian smearing of 0.01 eV and a dipole correction. Each gas is one molecule in a box, at the same cutoff. Structures were converged on r²SCAN+rVV10's own forces, to 0.03 eV/Å unless a doubt says otherwise, by our optimiser, in which a learned potential only chooses the next point. Each energy is then a single point with a search for lower electronic states, magnetic ones included. The values in HSE06-D3(BJ), rev-vdW-DF2, RPBE and ωB97M-V are such single points on r²SCAN+rVV10's structures, and not those methods' own minima or saddles. RPBE has no dispersion term, so can put a state that dispersion binds, as it does a large adsorbed molecule, far too high.", "search": "Paths were searched with the potential PET-MAD (PET-MAD-S 1.6, learned from r²SCAN without spin), with D3(BJ) added. From 2 choices of reacting atoms it relaxed 104 poses with the bonds half made, tried to climb from 11 of them to saddles, and drove the bonds from 10 other starts, and found 12 paths, repeats included. One of the lowest paths was then tried in DFT. A lower path, or another reaction altogether, may exist. Any barrier between the gas and the path's start wasn't searched for in DFT. Beside those counts, a second search from 29 new starts, with another learned potential, offered DFT two further paths. The lowest product was sought from poses of the whole gas, and then by 424 relaxations in another learned potential, with the fragments set down at random sites or as in like cases' products. DFT relaxed 4 of the forms that those searches gave. The times that are listed leave out those searches' runs on the potentials.", "zero_point_terms": "They are harmonic, from the vibrations of 13 atoms at and around the reacting bonds, with all the others held."}, "known_errors": ["This sort of step hasn't been checked against measurements. Where 17 saddles from the same search were set against experiments, mostly for small molecules on silicon and metals, r²SCAN+rVV10's energy from the gas was off by 0.38 eV on average (70% of their mean size), and too low in 16.", "In a random 44 steps with a whole barrier, a harder search from another seed moved that by a mean 0.04 eV (3%), and lowered no highest saddle by over 0.05 eV, but in two it found only a barrier 0.3 or 0.5 eV (5 or 48%) higher. Of eight with a partial or stray path, it lowered one by 1.05 eV (75% of those barriers' mean). Of 11 with no barrier, it gave a saddle in one. ", "Energies are electronic ones, extrapolated to no smearing, with no zero-point, thermal or entropy terms and no spin–orbit coupling. They hold for this slab and coverage, and the slab's size wasn't varied for this case."], "doubts": ["This slab is the plain cut of the crystal's low-temperature form, and leaves out any reconstruction of the real face."], "reacting_bonds": {"mechanism_searched": "One C–F bond parts. The halves were drawn towards open atoms of the surface, but are free to end anywhere, or to part further.", "site_and_mechanism": "with F drawn to Ti and C to O", "bonds_to_break": ["F107–C105"], "pairs_that_the_search_drew_together": ["Ti81–F107", "O89–C105"]}, "outcome": "No barrier was found along this path. DFT followed it downhill to the reacted state. It starts 0.23 eV below the reactants apart, with the gas's nearest atom 3.4 Å from one of the surface's. The lowest product found with no other bond of the gas parted is another form of COF (on 1 O and 1 Ti) + F (on 1 Ti).", "values": [{"quantity": "barrier from the path's start to its end", "definition": "No saddle was found, in r²SCAN+rVV10. The other methods didn't test that.", "eV": {"r²SCAN+rVV10": 0.0}}, {"quantity": "reaction energy", "definition": "The energy of the path's end less that of the reactants apart. It's negative where the step releases energy. The product is the minimum in which this path ends, and may not be the lowest.", "eV": {"r²SCAN+rVV10": -2.99, "HSE06-D3(BJ)": -2.97, "rev-vdW-DF2": -2.67, "RPBE": -2.01, "ωB97M-V": -3.04}, "agreement": "The slab's 4 methods with dispersion agree on the sign, and span 0.37 eV, or 12% of r²SCAN+rVV10's value. RPBE, without dispersion, has the same sign as r²SCAN+rVV10.", "zero_point_term_to_add_eV": {"r²SCAN+rVV10": 0.08}}, {"quantity": "reaction energy to the lowest product found", "definition": "The energy of the same bond's splitting, to the lowest product of a separate search over sites and conformers, which a learned potential proposed and DFT relaxed. No path to that product was calculated. This case's series take this value. In it C105 is bonded to O106, O100, F108 and Ti84; F107 is bonded to Ti81.", "eV": {"r²SCAN+rVV10": -3.18, "HSE06-D3(BJ)": -3.19, "rev-vdW-DF2": -2.9, "RPBE": -2.35, "ωB97M-V": -3.25}, "agreement": "The slab's 4 methods with dispersion agree on the sign, and span 0.35 eV, or 11% of r²SCAN+rVV10's value. RPBE, without dispersion, has the same sign as r²SCAN+rVV10."}], "states": {"about": "All of these are r²SCAN+rVV10's, unless a key names another method. An atom's number is its place in the cell, and a bonded neighbour is any atom within about 1.3 times the sum of the covalent radii, which at a saddle can be a mere contact. Energies count from the surface before the step, with any arriving gas far away. Stiff vibrations are the harmonic ones above 1300 cm⁻¹, of the atoms around the reacting bonds alone. A slab's gap and edges are those of the whole thin slab at its k-points, surface states and underside included, so they aren't the material's own. Those points omit Γ, so they can overstate even the slab's gap, and serve only to compare states. Where a molecule has no bound empty level, its LUMO is a state of its box. The dipole is the whole cell's, and is positive where its positive end is on top.", "in_order": [{"state": "the surface before the step", "is": "a minimum", "bonded_neighbours_Å": {"Ti81": "O89 1.85, O77 1.85, O101 1.86, O97 2.04, O93 2.05", "O89": "Ti81 1.85, Ti85 2.05, Sr65 2.65, Sr69 2.70"}, "bader_charges_e": {"Ti81": 2.29, "O89": -1.25}, "gap_eV": {"r²SCAN+rVV10": 1.88, "HSE06-D3(BJ)": 3.03}, "band_edges_from_the_vacuum_eV": {"r²SCAN+rVV10": {"highest_filled": -5.64, "lowest_empty": -3.76}, "HSE06-D3(BJ)": {"highest_filled": -6.31, "lowest_empty": -3.28}}, "dipole_e_Å": 0.0}, {"state": "the arriving gas", "is": "a molecule of COF₂", "lengths_Å": {"F107–C105": 1.32}, "stiff_vibrations_per_cm": [1957], "bonded_neighbours_Å": {"C105": "O106 1.17, F108 1.32, F107 1.32", "F107": "C105 1.32"}, "bader_charges_e": {"C105": 2.49, "F107": -0.65}, "homo_lumo_gap_eV": {"r²SCAN+rVV10": 7.52, "HSE06-D3(BJ)": 9.08}}, {"state": "the path's start", "is": "no minimum, but the point from which DFT's free relaxation began, as the potential's search placed it", "energy_eV": -0.23, "lengths_Å": {"F107–C105": 1.32, "Ti81–F107": 3.44, "O89–C105": 3.39}}, {"state": "the path's end", "is": "a minimum", "energy_eV": -2.99, "lengths_Å": {"F107–C105": 3.02, "Ti81–F107": 1.78, "O89–C105": 1.26}, "stiff_vibrations_per_cm": [1443, 1658], "bonded_neighbours_Å": {"Ti81": "F107 1.78, O93 1.81, O101 1.85, O97 2.07, O89 2.22, O77 2.22", "O89": "C105 1.26, Ti81 2.22, Ti85 2.38, Sr65 3.05", "C105": "O106 1.24, O89 1.26, F108 1.31, Ti85 2.52", "F107": "Ti81 1.78"}, "bader_charges_e": {"Ti81": 2.35, "O89": -1.31, "C105": 2.45, "F107": -0.65, "sum over the atoms from the gas": -0.09}, "gap_eV": {"r²SCAN+rVV10": 1.85, "HSE06-D3(BJ)": 3.0}, "dipole_e_Å": -0.38, "other_bonds_since_the_reactants": "Ti85–C105 and Ti85–O106 formed, and Sr69–O89, O77–Ti81 and Ti81–O89 parted"}]}, "structures": {"about": "Positions in Å of the reacting groups and the atoms that hold them, with the vacuum along +z. The minima and saddles are r²SCAN+rVV10's. The slab is periodic in its plane, so two bonded atoms may be printed a cell apart.", "the path's start": "Sr65 2.72 -0.02 11.96; Sr69 -0.02 2.73 11.95; O77 2.75 2.74 11.86; Ti81 2.68 2.75 13.70; Ti85 -0.07 0.00 13.71; O89 1.43 1.39 13.84; O93 4.19 4.12 13.77; O97 4.18 1.37 13.81; O101 1.44 4.14 13.78; C105 1.97 1.26 17.18; O106 0.91 0.78 17.13; F107 2.24 2.56 17.11; F108 3.11 0.63 17.34", "the path's end": "Sr65 2.71 0.01 11.93; Sr69 -0.01 2.75 11.96; O77 2.66 2.61 11.86; Ti81 2.91 3.02 14.03; Ti85 -0.24 -0.12 13.78; O89 1.55 1.31 14.43; O93 4.20 4.19 13.54; O97 4.18 1.41 13.74; O101 1.43 4.08 13.71; C105 1.36 0.72 15.53; O106 0.37 0.02 15.77; F107 3.07 3.20 15.79; F108 2.28 0.83 16.47"}, "run_times": ["search for the step's paths with the learned potential PET-MAD and D3(BJ) (108 atoms): 2,449 s on 16 vCPUs (AMD EPYC).", "starts for a second search with the learned potential PET-MAD and D3(BJ) (108 atoms): 345 s on 8 vCPUs (Intel Xeon).", "searches for saddles and their ends with a learned potential, and not DFT (108 atoms): 117 s on one shared H100.", "single points on a second search's paths with the learned potential PET-MAD and D3(BJ) (108 atoms): 165 s on 4 vCPUs (AMD EPYC).", "r²SCAN+rVV10 relaxation, with the learned potential PET-MAD choosing the steps, 8 runs (104 to 108 atoms): 132 to 1,351 s each on 16 vCPUs (AMD EPYC 9755, Intel Xeon, Intel Xeon 6975P-C).", "r²SCAN+rVV10 single point, with a search for lower electronic states, 10 runs (104 to 108 atoms): 248 to 729 s each on 16 vCPUs (AMD EPYC, AMD EPYC 9755, Intel Xeon, Intel Xeon 6975P-C, Intel Xeon Platinum 8488C).", "r²SCAN+rVV10 relaxation of a molecule in the DFT code, with the learned potential PET-MAD choosing the steps (4 atoms): 18 s on 8 vCPUs (AMD EPYC).", "r²SCAN+rVV10 single point of a molecule in the DFT code, with a search for lower electronic states (4 atoms): 19 s on 8 vCPUs (AMD EPYC).", "r²SCAN+rVV10 search for saddles and their ends in the DFT code, with the learned potential PET-MAD choosing the steps (108 atoms): 993 s on 16 vCPUs (Intel Xeon).", "rev-vdW-DF2 single point, with a search for lower electronic states, 3 runs (104 to 108 atoms): 132 to 294 s each on 16 vCPUs (AMD EPYC, Intel Xeon Platinum 8375C).", "RPBE single point, with a search for lower electronic states, 3 runs (104 to 108 atoms): 111 to 159 s each on 16 vCPUs (AMD EPYC, Intel Xeon, Intel Xeon 6975P-C).", "HSE06-D3(BJ) single point, with a search for lower electronic states, 2 runs (108 atoms): 33 to 34 s each on one H100.", "ωB97M-V single point, with a search for lower electronic states, 2 runs (108 atoms): 85 to 94 s each on one H100.", "rev-vdW-DF2 single point of a molecule in the DFT code, with a search for lower electronic states (4 atoms): 10 s on 8 vCPUs (AMD EPYC).", "RPBE single point of a molecule in the DFT code, with a search for lower electronic states (4 atoms): 6 s on 8 vCPUs (AMD EPYC).", "HSE06-D3(BJ) single point of a molecule in the DFT code, with a search for lower electronic states (4 atoms): 17 s on 8 vCPUs (AMD EPYC).", "ωB97M-V single point of a molecule in the DFT code, with a search for lower electronic states (4 atoms): 43 s on 8 vCPUs (AMD EPYC).", "HSE06-D3(BJ) single point, with a search for lower electronic states (104 atoms): 1,030 s on 16 vCPUs (Intel Xeon).", "ωB97M-V single point, with a search for lower electronic states (104 atoms): 4,583 s on 16 vCPUs (Intel Xeon).", "r²SCAN+rVV10 force constants by finite differences in the DFT code, 2 runs (104 to 108 atoms): 1,090 to 2,540 s each on 16 vCPUs (Intel Xeon).", "r²SCAN+rVV10 force constants by finite differences in the DFT code (4 atoms): 56 s on 8 vCPUs (AMD EPYC)."]}